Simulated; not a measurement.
{"formula": "Cu2CdSiTe2S2", "space_group": "Fmm2", "property": "point defect", "of": {"defect": "N on Te's site"}, "method": {"name": "r²SCAN supercell at one k-point, searched from several starting structures in PBEsol, corrected for its size, and set against HSE06's band edges", "program": "VASP 6.6.1, with our DFT code for the band edges and the permittivity, and pydefect 0.10.1 for the correction", "known_error": "Twenty-four acceptors' levels were 0.26 eV from measured ones on average, and mostly too deep; formation energies were 0.5 eV off for Schottky and Frenkel pairs, nearly all in halides, and a like calculation of neutral oxygen vacancies was 0.8 eV off."}, "notes": ["Charges from +1 to −1 were calculated, in a supercell of 48 atoms whose images lie 10.7 Å apart. There, at one mean-value k-point, away from Γ, VASP relaxed eight defect structures with PBEsol, and then, with r²SCAN, the best at each charge that the defect held. A relaxation stops, often at its first step in the second functional, once it is predicted to gain under 4 meV more in the first or 8 meV in the second, and that gain is counted. One that runs out of steps may have up to 50 meV left. The size correction (after Kumagai and Oba) uses a static permittivity of 10.9 to 12.3 by axis.", "The remaining notes are on the crystal's structure and ground state.", "r²SCAN puts Cu's and Ag's filled d levels too high, so such a compound's gap is typically 0.6 to 1.1 eV too narrow, and can close."], "caution": "Some of these results are doubtful; see the notes after them.", "values": {"host_band_gap_eV": 1.17, "stable_charges": [0, -1], "transition_levels": [{"charges": "0/-1", "above_valence_band_eV": 0.14, "below_conduction_band_eV": 1.03, "kind": "probably a shallow acceptor"}], "formation_energy_with_fermi_level_at_valence_band_top_eV": {"0": 2.94, "-1": 3.07}, "formation_energy_with_fermi_level_in_mid_gap_eV": 2.49, "growth_for_these_energies": {"favours_the_defect": "most", "chemical_potentials_from_elements_at_0_K_eV": {"N": -2.03, "Te": -0.18}, "in_equilibrium_with": ["the phases into which the crystal would decompose, in its place", "solid Cu₄Si from our own calculations", "solid SiS₂ from the Materials Project", "solid Cu₅Si₂S₇ (structure by analogy)", "solid Cu₃SiTe₄ from Alexandria", "solid Si₃N₄ from the Materials Project"]}, "unpaired_electrons": {"0": 1, "-1": 0}}, "structure": {"cell": {"a": 8.194, "b": 8.265, "c": 11.006}, "sites": [["Cu", "8b", 0.25, 0.25, 0], ["Cd", "4a", 0, 0, 0.2079], ["Si", "4a", 0, 0, 0.7114], ["Te", "8c", 0, 0.231, 0.859], ["S", "8d", 0.2143, 0, 0.5947]], "relaxed_in": "r²SCAN", "starting_structure": "a calculated one from the Open Quantum Materials Database"}, "ground_state": {"method": "r²SCAN", "program": "our DFT code", "energy_above_hull_meV_per_atom": 77, "magnetic_order": "none"}, "notes_on_the_results": {"notes": ["Aligned by the mean electrostatic potential, HSE06's valence-band top lies 0.47 eV below r²SCAN's, and its conduction-band bottom 0.06 eV above r²SCAN's, whose gap is 0.64 eV with the supercell's settings. These values leave out spin–orbit coupling, which narrows the ground state's gap by 0.02 eV. Unless it is said below, a deep level stays put while those edges move, so its depth changes by that edge's shift.", "At a charge of 0 the hole has a wide orbital made of the band's own states, so that hole's energy is counted from the valence-band top, and moves with it from r²SCAN to HSE06.", "At a charge of −1, it has 1 Si at 1.69 Å, 2 Cu at 1.96 Å and 1 Cd at 2.26 Å, where Te had 1 Si at 2.51 Å, 2 Cu at 2.57 Å and 1 Cd at 2.78 Å, and lies 0.4 Å off the site, and 2 Cu atoms have moved 1.1 to 1.2 Å towards the defect's site. At a charge of 0, with one unpaired electron and 36% of the atoms' spin on two Cu and one N, it has 1 Si at 1.70 Å, 2 Cu at 1.94 Å and 1 Cd at 2.28 Å, where Te had 1 Si at 2.51 Å, 2 Cu at 2.57 Å and 1 Cd at 2.78 Å, and lies 0.5 Å off the site, and 2 Cu atoms have moved 1.2 Å towards the defect's site.", "These energies put the crystal 77 meV per atom above its competing phases of other formulas, so it is taken as level with them, which narrows the chemical potentials' range or fixes them.", "N₂ is taken as no richer than at 1000 K and 1 bar, and all else is at 0 K. No growth is in equilibrium with so unstable a crystal. Its own atoms' chemical potentials are on average 0.08 eV higher than those that are used, and one element's may be many times that, which would shift the formation energies, but not the levels.", "The level (0/−1) is probably shallow, since nearly all of its depth is the correction for the cell's size. Only the nearest neighbours are listed, so longer bonds may be left out."]}, "run_times": {"this_property": ["Our DFT code, r²SCAN single point (8 atoms, 4×4×4 k-mesh): 12 s on 4 vCPUs (AMD EPYC).", "Our DFT code, HSE06 single point with band energies (8 atoms, 75 k-points, bands at 1 k-point): 56 s on 16 vCPUs (AMD EPYC).", "Our DFT code, r²SCAN single point with band energies (8 atoms, 5×5×5 k-mesh, bands at 4 k-points): 17 s on 4 vCPUs (AMD EPYC).", "Our DFT code, r²SCAN DFPT Γ-point phonons, permittivity and Born charges with their ground state (8 atoms, 200 k-points, further k-points of its own for the field's response): 84 s on 16 vCPUs (AMD EPYC).", "pydefect, finite-size charge corrections, 7 runs: 2 s each on 4 vCPUs (AMD EPYC), summing to 14 s.", "Its runs, timed or not, include those on the perfect crystal, and any on an element, but not those behind its hull of competing phases."]}}